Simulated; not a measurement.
{"series": "recombinative desorption, as the reaction changes (crystal: GaAs; face: (110); cover of the other sites: none; site: two bonded surface atoms; site's atoms: Ga and Bi)", "what_changes": "the reaction", "about": "These values are gathered from the members' own records, and the series may have further members that aren't given here. A pair of members is compared in the methods that have both. The methods disagree on it if two put it in opposite orders, each by more than any stated margin, and it's otherwise too close to tell if one is within that margin. Signs are counted likewise. A percentage is null where the mean size is within the margin. Agreement between methods doesn't show that they're right.", "quantities": [{"quantity": "the barrier from the lowest earlier minimum on the surface to the saddle, in eV", "methods_and_checks": ["Plane-wave PAW DFT on slabs in the DFT code, with no zero-point terms. A learned potential proposed the structures, r²SCAN+rVV10 converged them, and any other method is a single point on those. This sort of step missed our check against measurements. Against 6 measured barriers to the desorption of H₂ from Si, Ge and diamond, and of HCl and HBr from Ge, with zero-point terms added and the lowest of our mechanisms for each, r²SCAN+rVV10 was off by 0.33 eV on average (15% of their mean size), and too high in 4. On the same structures the error was 0.34 eV (15%) in HSE06-D3(BJ), 0.43 eV (19%) in rev-vdW-DF2, 0.49 eV (21%) in RPBE. Of 8 differences over 0.3 eV between those cases, r²SCAN+rVV10 had the right sign in 8, and was off by 0.63 eV (39%) on average. Most of the references rest on desorption peaks with an assumed prefactor, and are uncertain by about 15%. The largest misses, on diamond, are each for one mechanism. RPBE has no dispersion term, so can put a state that dispersion binds, as it does a large adsorbed molecule, far too high. The methods' agreement is therefore also counted without it."], "members": [{"member": "CH₃* + H* → CH₄(g), at two bonded surface atoms (Ga–CH₃ and Bi–H)", "r²SCAN+rVV10": 0.87, "HSE06-D3(BJ)": 0.95, "rev-vdW-DF2": 0.81, "RPBE": 0.82, "ωB97M-V": 1.17}, {"member": "H* + H* → H₂(g), at two bonded surface atoms (Ga–H and Bi–H)", "r²SCAN+rVV10": 0.68, "HSE06-D3(BJ)": 0.75, "rev-vdW-DF2": 0.62, "RPBE": 0.6, "ωB97M-V": 0.95}], "agreement": {"margin": 0.03, "all methods but RPBE": {"on_each_member's_sign": {"agree": 2, "disagree": 0}, "on_each_pair's_order": {"agree": 1, "disagree": 0}}, "all methods": {"on_each_member's_sign": {"agree": 2, "disagree": 0}, "on_each_pair's_order": {"agree": 1, "disagree": 0}}, "HSE06-D3(BJ) against r²SCAN+rVV10": {"on_each_member's_sign": {"agree": 2, "disagree": 0}, "on_each_pair's_order": {"agree": 1, "disagree": 0}, "mean_difference": 0.075, "mean_absolute_difference_as_percent_of_the_mean_size": 9.7, "mean_absolute_difference_in_changes_between_members_as_percent_of_their_mean_size": 5.3}, "rev-vdW-DF2 against r²SCAN+rVV10": {"on_each_member's_sign": {"agree": 2, "disagree": 0}, "on_each_pair's_order": {"agree": 1, "disagree": 0}, "mean_difference": -0.06, "mean_absolute_difference_as_percent_of_the_mean_size": 7.7, "mean_absolute_difference_in_changes_between_members_as_percent_of_their_mean_size": 0.0}, "ωB97M-V against r²SCAN+rVV10": {"on_each_member's_sign": {"agree": 2, "disagree": 0}, "on_each_pair's_order": {"agree": 1, "disagree": 0}, "mean_difference": 0.285, "mean_absolute_difference_as_percent_of_the_mean_size": 36.8, "mean_absolute_difference_in_changes_between_members_as_percent_of_their_mean_size": 15.8}, "RPBE against r²SCAN+rVV10": {"on_each_member's_sign": {"agree": 2, "disagree": 0}, "on_each_pair's_order": {"agree": 1, "disagree": 0}, "mean_difference": -0.065, "mean_absolute_difference_as_percent_of_the_mean_size": 8.4, "mean_absolute_difference_in_changes_between_members_as_percent_of_their_mean_size": 15.8}}}, {"quantity": "the largest rise on the whole way from the reactants to the products, any desorption included, in eV", "methods_and_checks": ["Plane-wave PAW DFT on slabs in the DFT code, with no zero-point terms. A learned potential proposed the structures, r²SCAN+rVV10 converged them, and any other method is a single point on those. This sort of step missed our check against measurements. Against 6 measured barriers to the desorption of H₂ from Si, Ge and diamond, and of HCl and HBr from Ge, with zero-point terms added and the lowest of our mechanisms for each, r²SCAN+rVV10 was off by 0.33 eV on average (15% of their mean size), and too high in 4. On the same structures the error was 0.34 eV (15%) in HSE06-D3(BJ), 0.43 eV (19%) in rev-vdW-DF2, 0.49 eV (21%) in RPBE. Of 8 differences over 0.3 eV between those cases, r²SCAN+rVV10 had the right sign in 8, and was off by 0.63 eV (39%) on average. Most of the references rest on desorption peaks with an assumed prefactor, and are uncertain by about 15%. The largest misses, on diamond, are each for one mechanism. RPBE has no dispersion term, so can put a state that dispersion binds, as it does a large adsorbed molecule, far too high. The methods' agreement is therefore also counted without it."], "members": [{"member": "CH₃* + H* → CH₄(g), at two bonded surface atoms (Ga–CH₃ and Bi–H)", "r²SCAN+rVV10": 0.87, "HSE06-D3(BJ)": 0.95, "rev-vdW-DF2": 0.81, "RPBE": 0.82, "ωB97M-V": 1.17}, {"member": "H* + H* → H₂(g), at two bonded surface atoms (Ga–H and Bi–H)", "r²SCAN+rVV10": 0.68, "HSE06-D3(BJ)": 0.75, "rev-vdW-DF2": 0.62, "RPBE": 0.6, "ωB97M-V": 0.95}], "agreement": {"margin": 0.03, "all methods but RPBE": {"on_each_member's_sign": {"agree": 2, "disagree": 0}, "on_each_pair's_order": {"agree": 1, "disagree": 0}}, "all methods": {"on_each_member's_sign": {"agree": 2, "disagree": 0}, "on_each_pair's_order": {"agree": 1, "disagree": 0}}, "HSE06-D3(BJ) against r²SCAN+rVV10": {"on_each_member's_sign": {"agree": 2, "disagree": 0}, "on_each_pair's_order": {"agree": 1, "disagree": 0}, "mean_difference": 0.075, "mean_absolute_difference_as_percent_of_the_mean_size": 9.7, "mean_absolute_difference_in_changes_between_members_as_percent_of_their_mean_size": 5.3}, "rev-vdW-DF2 against r²SCAN+rVV10": {"on_each_member's_sign": {"agree": 2, "disagree": 0}, "on_each_pair's_order": {"agree": 1, "disagree": 0}, "mean_difference": -0.06, "mean_absolute_difference_as_percent_of_the_mean_size": 7.7, "mean_absolute_difference_in_changes_between_members_as_percent_of_their_mean_size": 0.0}, "ωB97M-V against r²SCAN+rVV10": {"on_each_member's_sign": {"agree": 2, "disagree": 0}, "on_each_pair's_order": {"agree": 1, "disagree": 0}, "mean_difference": 0.285, "mean_absolute_difference_as_percent_of_the_mean_size": 36.8, "mean_absolute_difference_in_changes_between_members_as_percent_of_their_mean_size": 15.8}, "RPBE against r²SCAN+rVV10": {"on_each_member's_sign": {"agree": 2, "disagree": 0}, "on_each_pair's_order": {"agree": 1, "disagree": 0}, "mean_difference": -0.065, "mean_absolute_difference_as_percent_of_the_mean_size": 8.4, "mean_absolute_difference_in_changes_between_members_as_percent_of_their_mean_size": 15.8}}}, {"quantity": "the reaction energy, in eV", "methods_and_checks": ["Plane-wave PAW DFT on slabs in the DFT code, with no zero-point terms. A learned potential proposed the structures, r²SCAN+rVV10 converged them, and any other method is a single point on those. This sort of step missed our check against measurements. Against 6 measured barriers to the desorption of H₂ from Si, Ge and diamond, and of HCl and HBr from Ge, with zero-point terms added and the lowest of our mechanisms for each, r²SCAN+rVV10 was off by 0.33 eV on average (15% of their mean size), and too high in 4. On the same structures the error was 0.34 eV (15%) in HSE06-D3(BJ), 0.43 eV (19%) in rev-vdW-DF2, 0.49 eV (21%) in RPBE. Of 8 differences over 0.3 eV between those cases, r²SCAN+rVV10 had the right sign in 8, and was off by 0.63 eV (39%) on average. Most of the references rest on desorption peaks with an assumed prefactor, and are uncertain by about 15%. The largest misses, on diamond, are each for one mechanism. RPBE has no dispersion term, so can put a state that dispersion binds, as it does a large adsorbed molecule, far too high. The methods' agreement is therefore also counted without it."], "members": [{"member": "CH₃* + H* → CH₄(g), at two bonded surface atoms (Ga–CH₃ and Bi–H)", "r²SCAN+rVV10": -0.79, "HSE06-D3(BJ)": -0.74, "rev-vdW-DF2": -0.9, "RPBE": -1.33, "ωB97M-V": -0.72}, {"member": "H* + H* → H₂(g), at two bonded surface atoms (Ga–H and Bi–H)", "r²SCAN+rVV10": -0.46, "HSE06-D3(BJ)": -0.42, "rev-vdW-DF2": -0.6, "RPBE": -0.8, "ωB97M-V": -0.39}], "agreement": {"margin": 0.03, "all methods but RPBE": {"on_each_member's_sign": {"agree": 2, "disagree": 0}, "on_each_pair's_order": {"agree": 1, "disagree": 0}}, "all methods": {"on_each_member's_sign": {"agree": 2, "disagree": 0}, "on_each_pair's_order": {"agree": 1, "disagree": 0}}, "HSE06-D3(BJ) against r²SCAN+rVV10": {"on_each_member's_sign": {"agree": 2, "disagree": 0}, "on_each_pair's_order": {"agree": 1, "disagree": 0}, "mean_difference": 0.045, "mean_absolute_difference_as_percent_of_the_mean_size": 7.2, "mean_absolute_difference_in_changes_between_members_as_percent_of_their_mean_size": 3.0}, "rev-vdW-DF2 against r²SCAN+rVV10": {"on_each_member's_sign": {"agree": 2, "disagree": 0}, "on_each_pair's_order": {"agree": 1, "disagree": 0}, "mean_difference": -0.125, "mean_absolute_difference_as_percent_of_the_mean_size": 20.0, "mean_absolute_difference_in_changes_between_members_as_percent_of_their_mean_size": 9.1}, "ωB97M-V against r²SCAN+rVV10": {"on_each_member's_sign": {"agree": 2, "disagree": 0}, "on_each_pair's_order": {"agree": 1, "disagree": 0}, "mean_difference": 0.07, "mean_absolute_difference_as_percent_of_the_mean_size": 11.2, "mean_absolute_difference_in_changes_between_members_as_percent_of_their_mean_size": 0.0}, "RPBE against r²SCAN+rVV10": {"on_each_member's_sign": {"agree": 2, "disagree": 0}, "on_each_pair's_order": {"agree": 1, "disagree": 0}, "mean_difference": -0.44, "mean_absolute_difference_as_percent_of_the_mean_size": 70.4, "mean_absolute_difference_in_changes_between_members_as_percent_of_their_mean_size": 60.6}}}]}